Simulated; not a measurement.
{"formula": "Ag2CdSiSe2S2", "space_group": "C2", "property": "point defect", "of": {"defect": "Se vacancy"}, "method": {"name": "DD-RSH-CAM supercell at one k-point, with the atoms held where r²SCAN left them after a search in PBEsol, and corrected for its size", "program": "VASP 6.6.1, with our DFT code for the band gap and the permittivities, and pydefect 0.10.1 for the correction", "known_error": "Seven anion vacancies' levels were 0.2 eV from measured ones on average."}, "notes": ["Charges from +2 to 0 were calculated, in a supercell of 48 atoms whose images lie 10.8 Å apart. There, at one mean-value k-point, away from Γ, VASP relaxed eight defect structures with PBEsol, and then, with r²SCAN, the best at each charge that the defect held. A relaxation stops, often at its first step in the second functional, once it is predicted to gain under 4 meV more in the first or 8 meV in the second, and that gain is counted. One that runs out of steps may have up to 50 meV left. The size correction (after Kumagai and Oba) uses a static permittivity of 8.7 to 10.2 by axis.", "Only the nearest neighbours are listed, so longer bonds may be left out.", "The remaining notes are on the crystal's structure and ground state.", "r²SCAN puts Cu's and Ag's filled d levels too high, so such a compound's gap is typically 0.6 to 1.1 eV too narrow, and can close."], "caution": "Some of these results are doubtful; see the notes after them.", "values": {"host_band_gap_eV": 2.15, "stable_charges": null, "transition_levels": [{"charges": "+2/0", "above_valence_band_eV": 0.97, "below_conduction_band_eV": 1.18}]}, "structure": {"cell": {"a": 13.061, "b": 5.675, "c": 5.685, "beta": 115.06}, "sites": [["Ag", "4c", 0.2498, 0, 0.2875], ["Cd", "2a", 0, 0.5184, 0], ["Si", "2b", 0, 0.0255, 0.5], ["Se", "4c", 0.1207, 0.7959, 0.8344], ["S", "4c", 0.1065, 0.2337, 0.3819]], "relaxed_in": "r²SCAN", "starting_structure": "a calculated one from the Open Quantum Materials Database"}, "ground_state": {"method": "r²SCAN", "program": "our DFT code", "energy_above_hull_meV_per_atom": 33, "magnetic_order": "none"}, "notes_on_the_results": {"notes": ["VASP then ran DD-RSH-CAM on three of the defect's structures and on the perfect cell, with the atoms held. Those are the states that were stable in r²SCAN or might become so, and the hybrid hasn't tested any other charge. The valence-band top is the perfect cell's highest level, moved by r²SCAN's step from its k-point to the true top, and the gap of 2.2 eV is DD-RSH-CAM's by our DFT code. DD-RSH-CAM's share of exact exchange falls from 100% at short range to 15% at long range, which is the inverse of the crystal's electronic permittivity, and is half way between at 0.4 Å.", "The study in r²SCAN has these doubts. A separate search, for the crystal's doping limits, found this defect lower, with a formation energy at the valence-band top of 3.46 eV at a charge of −1 and 5.17 eV at −2. So which charges are stable isn't settled, nor is any level or energy that this undercuts. The hybrid ran only on its structures, so a level beside a charge of −1 and −2 isn't settled here either.", "As the Fermi level rises through the gap, the defect's charge seems to go from +2 to 0. (+2/0) lies 0.97 eV above the valence-band top and 1.18 eV below the conduction-band bottom. It takes more than one electron at once (negative U), and there the charge +1 lies 0.34 eV higher. No negative state was found to be stable in the gap.", "Counting from the valence-band top, the study from r²SCAN's energies, in HSE06's gap of 1.7 eV, has (+2/0) at 0.60 eV. That puts (+2/0) 1.11 eV below HSE06's conduction-band bottom.", "At a charge of +2, its nearest Si (at first 2.29 Å away) moves about 0.7 Å outwards, its 2 nearest Ag (at first 2.67 Å away) move about 0.65 Å outwards, and its nearest Cd (at first 2.67 Å away) moves about 0.75 Å outwards. At a charge of 0, one Cd atom nearby moves 1.2 Å towards the site, and then has 1 Si at 2.62 Å, 1 S at 2.68 Å, 1 Se at 2.74 Å and 2 Ag at 3.48 to 3.52 Å.", "No run was made at a negative charge, since the search stops where PBEsol shows no level of the defect's own for more electrons, so such a state isn't ruled out."]}, "run_times": {"this_property": ["Our DFT code, r²SCAN DFPT permittivity and Born charges with their ground state (8 atoms, 128 k-points, further k-points of its own for the field's response): 66 s on 16 vCPUs (AMD EPYC).", "Our DFT code, RPA@r²SCAN dielectric matrix at one q-point with its ground state (8 atoms, 4 k-points, 796 empty bands, 150 eV screening cutoff): 19 s on 16 vCPUs (AMD EPYC).", "Our DFT code, DD-RSH-CAM single point (8 atoms, 75 k-points): 98 s on 16 vCPUs (AMD EPYC).", "Our DFT code, DD-RSH-CAM's screened stand-in single point with band energies (8 atoms, 75 k-points, bands at 2 k-points): 2.8 min on 16 vCPUs (AMD EPYC).", "Our DFT code, r²SCAN single point (8 atoms, 48 k-points): 9 s on 4 vCPUs (Intel Xeon 6975P-C).", "Our DFT code, HSE06 single point with band energies (8 atoms, 75 k-points, bands at 2 k-points): 75 s on 16 vCPUs (AMD EPYC).", "Our DFT code, r²SCAN single point with band energies (8 atoms, 5×5×5 k-mesh, bands at 4 k-points): 21 s on 4 vCPUs (AMD EPYC).", "Our DFT code, r²SCAN DFPT Γ-point phonons, permittivity and Born charges with their ground state (8 atoms, 128 k-points, further k-points of its own for the field's response): 4.7 min on 16 vCPUs (Intel Xeon).", "pydefect, finite-size charge corrections, 16 runs: 2 to 5 s each on 4 vCPUs (AMD EPYC), summing to 48 s.", "Its runs, timed or not, include those on the perfect crystal, and the semilocal search for the defect's structures."]}}